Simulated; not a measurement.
{"material": "amorphous SiO₂/largely crystalline HfO₂ with an oxide layer of 50% Mo and 50% Tm", "family": "dipole layers between amorphous silica and largely crystalline hafnia", "design": {"dopant": "Mo", "codopant": "Tm", "share": 50}, "added_cations_1e14_per_cm2": {"Mo": 3.63, "Tm": 3.63}, "method": "Learned potentials made this structure. NEP89 quenched the two films, and PET-MAD relaxed them, and then, with every mass set to 25 u, melted the middle of the stack at 5000 K, held it at 3200 K for 4.5 ps, cooled it to 1400 K in 9 ps and then to 100 K, and relaxed it. r²SCAN in our DFT code at 500 eV (PAW, Γ point, dipole correction) then relaxed it for up to 12 steps, towards 0.12 eV/Å. Atoms tagged 0 stayed where the potentials put them, and those tagged 2 moved as one body. The undoped stacks' and crystalline oxides' values were calculated beforehand in our DFT code, with the same PAW files. A threshold shift is the vacuum step of a blank, which is the same stack with a layer of HfO₂, less this stack's. The learned potential is poor for open 4f shells, so it melted Lu in place of Tm, and only the DFT relaxation tells the two apart. There Tm is trivalent, with its 4f electrons held in the core, so their levels are left out of the gap.", "check_against_measurements": "This method missed its check: for six elements, differences between mean shifts were 0.32 V off, where 0.25 was allowed and predicting no change gives 0.44. That supports a large change's direction, and not its size. The other quantities are unchecked. No measured shift was compared for Mo. No measured shift was compared for Tm.", "limits": "There is no silicon channel, gate metal or fixed charge, and the layer was put at the interface by hand. The potentials have no explicit long-range electrostatics. PET-MAD's energies favour large dipoles more than r²SCAN's do, so it probably exaggerates differences between layers. The slab's free faces can set its gap. The melt's height is fixed by an assumed volume for each oxide, which the added thickness mostly repeats.", "note": "This is one small glass. Its step scatters from glass to glass by 0.6 to 1.2 V, depending on the layer, so only the mean of many is a prediction. A state's shares are as our DFT code divides it among the atoms, and another division would give other shares.", "caution": "Some of these results are doubtful; see the notes after them.", "zero_of_the_shifts": "The blank only adds HfO₂ to HfO₂, which should shift nothing, yet its vacuum step lies 0.26 ± 0.05 V from that of the stack with no layer, for an unknown cause. So the zero of these shifts is unsure by about that much, and those from the blank were mostly more negative than the measured ones. This layer's mean shift is negative from the blank and positive from the stack with no layer, so the calculation doesn't show which way it moves a threshold.", "threshold_shift_of_all_cells_V": {"mean": -0.023, "standard_error": 0.073, "cells": 126, "mean_from_the_stack_with_no_layer": 0.239}, "r2SCAN": {"vacuum_step_hafnia_less_silica_eV": -1.518, "slab_gap_eV": 2.729, "highest_filled_state_shares": {"O": 0.95, "Si": 0.03, "Hf": 0.0, "Tm": 0.02, "Mo": 0.0}, "lowest_empty_state_shares": {"O": 0.38, "Si": 0.01, "Hf": 0.01, "Tm": 0.01, "Mo": 0.6}, "threshold_shift_V": -0.042, "largest_force_left_eV_per_angstrom": 0.641, "dopants": {"Mo": {"effective_coordination_number": 4.0, "oxygen_bond_angstrom": 1.789, "share_of_its_oxygens_on_Si": 0.24, "share_of_its_oxygens_on_Hf": 0.29}, "Tm": {"effective_coordination_number": 4.48, "oxygen_bond_angstrom": 2.163, "share_of_its_oxygens_on_Si": 0.56, "share_of_its_oxygens_on_Hf": 0.22}}, "Si_O_Si_bridges": 40, "oxygens_on_one_Si": 17, "O_O_bonds": 0}, "structure_from_the_learned_potentials": {"cell_angstrom": [10.5, 10.5, 30.0], "elements": "O O Si O O O O Si Si O O Si O O O Si O O Si Si Si O O Si O O O Si O O Si Si O O O O O Si Si O O O Si Si O O Si O O Si O O O O O O O O O Si O Si Si O O O O Si Si O O Si O Hf O Hf O Hf Hf O O Hf Hf O O O O Hf O O O O O O O Hf O Hf O Hf O Hf O O Hf O O Hf O O O Hf O Hf O O O O O Hf O O O Hf O O O O Hf Hf O Hf Hf Hf O O O Hf O O O O O Hf O O O O O O O Tm O O O Mo O O Tm O O Mo Mo Mo O O O O Tm Tm", "tags": "01110100010100111001001000001100110001001010111011101010000110101111011111221112112122221122211211111212211122222222111112111212122112122221122211111111111111111111111111", "positions_angstrom": [[2.293, 9.936, 7.244], [7.998, 1.1, 9.76], [4.522, 9.741, 11.34], [3.13, 5.657, 10.797], [10.026, 10.475, 7.45], [8.237, 2.41, 11.913], [7.614, 9.796, 6.141], [3.198, 8.731, 6.65], [0.568, 2.601, 8.717], [4.974, 2.003, 12.537], [9.346, 1.275, 5.353], [3.595, 1.957, 11.704], [1.461, 1.271, 8.725], [9.196, 4.045, 5.484], [4.53, 6.772, 12.924], [6.87, 5.596, 9.67], [0.926, 9.918, 15.07], [6.15, 9.936, 8.296], [1.002, 10.329, 8.144], [4.372, 6.628, 11.336], [3.392, 6.002, 7.526], [3.493, 7.612, 7.803], [10.164, 2.13, 14.497], [0.441, 7.893, 5.85], [5.853, 1.203, 6.335], [0.282, 7.858, 7.491], [1.754, 5.787, 7.593], [6.083, 5.442, 6.792], [7.506, 4.049, 9.819], [3.426, 0.396, 11.047], [0.398, 6.431, 8.302], [9.341, 2.633, 6.273], [5.718, 5.89, 10.755], [3.799, 3.032, 10.474], [2.081, 8.043, 5.578], [0.166, 2.857, 7.175], [4.703, 9.292, 6.168], [3.047, 4.291, 9.842], [6.062, 10.117, 6.68], [10.09, 9.16, 5.268], [9.589, 5.161, 16.489], [6.029, 2.026, 8.795], [3.058, 3.438, 19.589], [9.2, 10.286, 6.044], [1.0, 9.46, 9.544], [1.551, 3.782, 9.368], [0.368, 9.497, 11.043], [9.614, 5.577, 7.706], [3.05, 8.932, 14.487], [1.64, 2.789, 16.915], [9.88, 2.754, 9.861], [6.267, 6.156, 8.235], [4.25, 8.226, 10.792], [4.55, 5.86, 6.325], [0.067, 0.396, 11.683], [10.116, 6.56, 5.338], [7.469, 5.895, 6.018], [5.995, 3.833, 6.796], [8.076, 2.392, 7.253], [6.516, 0.581, 9.382], [1.213, 8.604, 12.255], [9.087, 5.544, 6.129], [8.288, 2.65, 10.318], [3.85, 4.76, 8.496], [9.481, 8.656, 10.893], [8.207, 4.172, 19.206], [8.07, 6.651, 9.844], [9.3, 7.066, 10.76], [6.465, 2.39, 7.278], [8.856, 6.611, 12.276], [0.145, 6.532, 9.911], [8.25, 7.566, 13.483], [6.458, 9.797, 21.151], [7.636, 5.578, 16.305], [4.689, 0.493, 22.722], [8.181, 1.755, 24.301], [1.167, 9.935, 19.087], [1.162, 6.051, 20.544], [3.01, 8.686, 19.385], [6.427, 2.906, 24.73], [4.758, 9.844, 19.109], [8.172, 0.327, 20.584], [9.927, 4.341, 23.199], [1.422, 7.015, 15.018], [4.688, 5.743, 22.717], [9.934, 0.464, 24.675], [1.178, 0.498, 22.718], [4.683, 7.002, 24.298], [4.59, 0.169, 15.615], [9.735, 7.005, 20.266], [9.936, 8.156, 24.728], [8.184, 8.471, 22.915], [4.686, 8.47, 22.91], [4.19, 2.327, 20.007], [6.359, 4.56, 21.027], [4.682, 1.755, 24.301], [6.483, 9.548, 16.951], [4.708, 6.047, 20.514], [8.195, 9.372, 19.165], [6.366, 8.359, 18.711], [9.681, 8.148, 14.099], [1.178, 1.756, 24.3], [9.984, 9.788, 21.103], [1.178, 3.222, 22.908], [1.18, 7.006, 24.295], [2.806, 4.587, 20.882], [10.001, 4.583, 21.103], [10.106, 3.359, 19.28], [6.438, 0.465, 24.673], [4.681, 3.217, 22.906], [2.93, 5.713, 24.66], [9.934, 9.593, 23.202], [8.177, 5.748, 22.718], [2.929, 4.336, 23.196], [8.178, 3.222, 22.91], [1.172, 5.746, 22.715], [4.531, 7.357, 18.908], [0.83, 4.943, 18.897], [6.62, 7.02, 20.35], [10.1, 8.56, 18.972], [2.962, 7.205, 20.9], [2.931, 8.153, 24.726], [9.703, 1.685, 20.343], [4.939, 0.598, 20.602], [8.18, 1.213, 17.489], [6.432, 5.713, 24.674], [7.284, 8.803, 13.152], [6.431, 8.155, 24.732], [1.038, 0.682, 20.628], [6.437, 9.588, 23.204], [8.189, 0.498, 22.719], [6.148, 3.389, 18.91], [8.136, 5.669, 20.618], [6.43, 4.34, 23.201], [1.276, 4.013, 15.884], [9.929, 2.907, 24.728], [2.931, 0.464, 24.668], [8.183, 7.003, 24.302], [2.93, 2.905, 24.726], [6.717, 1.662, 20.09], [8.188, 4.008, 14.859], [1.183, 8.473, 22.904], [9.928, 5.714, 24.67], [2.934, 9.589, 23.201], [7.163, 6.995, 17.592], [10.014, 7.806, 17.242], [1.458, 7.373, 18.922], [4.481, 4.572, 19.163], [2.218, 2.33, 12.426], [2.763, 3.324, 17.955], [7.34, 6.761, 14.601], [5.376, 8.204, 14.106], [5.59, 1.865, 17.568], [5.941, 10.449, 10.746], [4.971, 9.801, 12.882], [0.979, 8.45, 14.11], [6.499, 4.29, 17.186], [2.225, 1.413, 16.22], [6.677, 0.935, 12.814], [1.629, 2.529, 20.041], [7.035, 1.1, 14.912], [2.951, 10.232, 15.823], [6.742, 0.816, 16.653], [9.953, 3.83, 14.895], [2.898, 9.201, 17.232], [10.438, 4.461, 13.362], [0.218, 2.472, 17.625], [2.949, 10.114, 20.997], [0.177, 2.31, 12.335], [0.842, 6.2, 17.053]]}, "structure_after_r2SCAN": {"cell_angstrom": [10.5, 10.5, 30.0], "elements": "O O Si O O O O Si Si O O Si O O O Si O O Si Si Si O O Si O O O Si O O Si Si O O O O O Si Si O O O Si Si O O Si O O Si O O O O O O O O O Si O Si Si O O O O Si Si O O Si O Hf O Hf O Hf Hf O O Hf Hf O O O O Hf O O O O O O O Hf O Hf O Hf O Hf O O Hf O O Hf O O O Hf O Hf O O O O O Hf O O O Hf O O O O Hf Hf O Hf Hf Hf O O O Hf O O O O O Hf O O O O O O O Tm O O O Mo O O Tm O O Mo Mo Mo O O O O Tm Tm", "tags": "01110100010100111001001000001100110001001010111011101010000110101111011111221112112122221122211211111212211122222222111112111212122112122221122211111111111111111111111111", "positions_angstrom": [[2.293, 9.936, 7.244], [8.061, 1.104, 9.634], [4.672, 9.674, 11.393], [3.21, 5.592, 10.846], [10.026, 10.475, 7.45], [8.16, 2.435, 11.803], [7.614, 9.796, 6.141], [3.198, 8.731, 6.65], [0.568, 2.601, 8.717], [5.0, 2.005, 12.578], [9.346, 1.275, 5.353], [3.66, 1.914, 11.686], [1.461, 1.271, 8.725], [9.196, 4.045, 5.484], [4.684, 6.698, 12.963], [6.897, 5.59, 9.641], [1.065, 9.599, 15.095], [6.15, 9.936, 8.296], [1.002, 10.329, 8.144], [4.464, 6.563, 11.386], [3.392, 6.002, 7.526], [3.493, 7.612, 7.803], [10.339, 1.788, 14.25], [0.441, 7.893, 5.85], [5.853, 1.203, 6.335], [0.282, 7.858, 7.491], [1.754, 5.787, 7.593], [6.083, 5.442, 6.792], [7.531, 4.05, 9.695], [3.54, 0.313, 11.149], [0.398, 6.431, 8.302], [9.341, 2.633, 6.273], [5.776, 5.812, 10.758], [3.862, 2.956, 10.42], [2.081, 8.043, 5.578], [0.166, 2.857, 7.175], [4.703, 9.292, 6.168], [3.097, 4.254, 9.858], [6.062, 10.117, 6.68], [10.09, 9.16, 5.268], [9.962, 4.678, 16.448], [6.029, 2.026, 8.795], [3.286, 3.145, 19.117], [9.2, 10.286, 6.044], [0.997, 9.421, 9.503], [1.578, 3.746, 9.414], [0.355, 9.446, 10.995], [9.614, 5.577, 7.706], [3.17, 8.927, 14.031], [1.968, 2.474, 16.418], [9.883, 2.782, 9.84], [6.267, 6.156, 8.235], [4.368, 8.168, 10.843], [4.55, 5.86, 6.325], [0.014, 0.373, 11.546], [10.116, 6.56, 5.338], [7.469, 5.895, 6.018], [5.995, 3.833, 6.796], [8.076, 2.392, 7.253], [6.561, 0.583, 9.349], [1.273, 8.607, 12.133], [9.087, 5.544, 6.129], [8.273, 2.66, 10.212], [3.85, 4.76, 8.496], [9.491, 8.553, 10.908], [8.475, 3.789, 18.638], [8.086, 6.651, 9.826], [9.347, 6.962, 10.742], [6.465, 2.39, 7.278], [9.026, 6.29, 12.2], [0.19, 6.458, 9.904], [8.429, 7.153, 13.467], [6.727, 9.408, 20.528], [8.022, 5.286, 16.426], [4.942, 0.159, 22.191], [8.434, 1.421, 23.77], [1.431, 9.582, 18.575], [1.415, 5.73, 20.084], [3.285, 8.349, 18.892], [6.68, 2.572, 24.199], [5.014, 9.541, 18.652], [8.491, 0.079, 20.018], [10.18, 4.006, 22.668], [1.746, 6.835, 14.642], [4.941, 5.409, 22.186], [10.187, 0.13, 24.144], [1.431, 0.164, 22.187], [4.936, 6.668, 23.767], [4.96, -0.32, 15.461], [10.093, 6.72, 19.879], [10.19, 7.822, 24.197], [8.437, 8.137, 22.384], [4.939, 8.136, 22.379], [4.466, 2.054, 19.541], [6.609, 4.227, 20.421], [4.935, 1.421, 23.77], [6.809, 8.918, 16.719], [4.901, 5.718, 20.088], [8.545, 8.98, 18.792], [6.665, 8.091, 18.772], [9.814, 7.898, 14.0], [1.432, 1.422, 23.769], [10.262, 9.518, 20.602], [1.431, 2.888, 22.378], [1.433, 6.672, 23.764], [3.055, 4.226, 20.484], [10.204, 4.273, 20.546], [10.389, 3.067, 18.746], [6.691, 0.131, 24.142], [4.934, 2.883, 22.375], [3.183, 5.379, 24.13], [10.187, 9.258, 22.671], [8.43, 5.414, 22.187], [3.182, 4.002, 22.665], [8.431, 2.887, 22.38], [1.426, 5.412, 22.184], [4.879, 7.036, 18.506], [1.28, 4.545, 18.468], [6.722, 6.759, 20.335], [10.398, 8.174, 18.458], [3.198, 6.899, 20.436], [3.184, 7.819, 24.196], [10.002, 1.402, 19.812], [5.182, 0.318, 20.118], [8.444, 0.604, 17.439], [6.685, 5.379, 24.143], [7.401, 8.295, 13.056], [6.684, 7.821, 24.201], [1.311, 0.345, 20.113], [6.69, 9.254, 22.673], [8.442, 0.164, 22.189], [6.302, 3.09, 18.567], [8.361, 5.447, 19.952], [6.683, 4.006, 22.67], [1.604, 3.75, 15.463], [10.182, 2.573, 24.197], [3.184, 0.13, 24.138], [8.436, 6.669, 23.771], [3.183, 2.57, 24.195], [6.945, 1.376, 19.762], [8.332, 3.571, 15.019], [1.436, 8.139, 22.373], [10.181, 5.38, 24.14], [3.187, 9.254, 22.67], [7.845, 6.406, 18.156], [10.222, 7.289, 16.783], [1.749, 7.02, 18.424], [4.593, 4.284, 18.706], [2.269, 2.315, 12.353], [3.089, 2.901, 17.477], [7.679, 6.39, 14.726], [5.658, 8.079, 14.157], [5.945, 1.431, 17.234], [6.034, 10.479, 10.74], [5.285, 9.716, 12.881], [1.074, 8.286, 13.966], [6.52, 4.201, 16.953], [2.585, 1.161, 15.655], [6.747, 1.015, 12.753], [1.903, 2.191, 19.558], [7.426, 0.609, 14.778], [3.234, 9.932, 15.501], [7.049, 0.24, 16.475], [10.097, 3.428, 14.841], [3.153, 8.716, 16.793], [10.409, 4.262, 13.35], [0.509, 2.136, 17.073], [3.204, 9.797, 20.49], [0.26, 2.316, 12.12], [1.267, 5.822, 16.594]]}, "notes_on_the_results": {"known_limit": "Where our DFT code holds a lanthanide's 4f shell in the core, it uses pslibrary's PAW files with an added f projector. That projector was set by agreement with VASP, so a repeat in VASP isn't wholly independent. "}, "run_times": ["melt and quench of 2 cells with the learned potential PET-MAD, 64 runs (170 atoms): 2,460 to 6,256 s each on 4 vCPUs (AMD EPYC, Intel Xeon).", "r²SCAN relaxation in our DFT code, 127 runs (170 atoms): 142 to 1,276 s each on 16 vCPUs (AMD EPYC, Intel Xeon).", "HSE06 single point in our DFT code, 4 runs (170 atoms): 620 to 1,234 s each on 16 vCPUs (AMD EPYC, Intel Xeon)."]}